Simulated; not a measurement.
{"formula": "NaBiO3", "space_group": "R-3", "property": "Seebeck coefficient against doping and temperature", "of": {"carriers": "electrons"}, "method": {"name": "Boltzmann equation at a constant relaxation time, on r²SCAN's bands with spin–orbit coupling", "program": "The DFT code and BoltzTraP2 26.3.1", "known_error": "In our only tests with gaps over 1 eV in r²SCAN, on three oxides and TiCoSb, whose gaps reach 2.2 eV, it fell short of all 14 measured coefficients, typically by a third."}, "notes": ["BoltzTraP2 interpolated the bands from 104 k-points that symmetry leaves distinct, and misses further points near the edges by about 3 meV.", "Each mass is that of one parabolic band with as many electrons and the same conductivity or Seebeck coefficient.", "The values without an axis are for grains of all orientations side by side.", "While one sign of carrier conducts, the coefficient depends on how the relaxation time changes with energy, and not on its length. The second set of values has scattering in proportion to the density of states, which in doped crystals missed measurements by more, nearly always falling short, and sometimes had the wrong sign.", "The highest power factor is sought among the dopings of 10¹⁷ to 10²¹ per cm³ that give the coefficient the carriers' own sign, and leave the Fermi level within 0.5 eV of the gap.", "Doping only moves the Fermi level in the static crystal's bands, which is crude at 10²¹ per cm³. Phonon drag and polarons are left out, and whether the crystal can be so doped or so heated isn't calculated.", "The remaining notes are on the crystal's structure and ground state.", "The gap in r²SCAN is typically 20 to 30% too narrow, by our tests."], "caution": "Some of these results are doubtful; see the notes after them.", "structure": {"cell": {"a": 5.586, "c": 15.893}, "sites": [["Na", "6c", 0, 0, 0.1388], ["Bi", "6c", 0, 0, 0.3433], ["O", "18f", 0.0169, 0.3869, 0.9254]], "relaxed_in": "r²SCAN", "starting_structure": "a measured one from the Crystallography Open Database"}, "values": {"net_doping_per_cm3": [1e+18, 1e+19, 1e+20, 1e+21], "seebeck_coefficient_microvolt_per_K": {"300 K": [-376, -188, -58, null], "600 K": [-468, -274, -109, null], "900 K": [-524, -328, -150, null]}, "seebeck_coefficient_with_scattering_by_density_of_states_microvolt_per_K": {"300 K": [-324, -144, -31, null], "600 K": [-413, -221, -65, null], "900 K": [-466, -270, -97, null]}, "seebeck_coefficient_by_axis_microvolt_per_K": {"a": {"300 K": [-376, -189, -58, null], "600 K": [-469, -274, -110, null], "900 K": [-525, -329, -151, null]}, "c": {"300 K": [-375, -188, -57, null], "600 K": [-466, -272, -106, null], "900 K": [-521, -324, -146, null]}}, "conductivity_over_relaxation_time_1e18_per_ohm_m_s": {"300 K": [0.068, 0.67, 6.0, null], "600 K": [0.064, 0.63, 5.8, null], "900 K": [0.06, 0.59, 5.5, null]}, "conductivity_over_relaxation_time_by_axis_1e18_per_ohm_m_s": {"a": {"300 K": [0.075, 0.74, 6.6, null], "600 K": [0.071, 0.7, 6.4, null], "900 K": [0.066, 0.66, 6.1, null]}, "c": {"300 K": [0.054, 0.53, 4.7, null], "600 K": [0.05, 0.5, 4.5, null], "900 K": [0.047, 0.46, 4.2, null]}}, "fermi_level_above_the_conduction_band_bottom_eV": {"300 K": [-0.05, 0.02, 0.18, null], "600 K": [-0.15, -0.02, 0.17, null], "900 K": [-0.28, -0.09, 0.14, null]}, "conductivity_mass_in_electron_masses": {"300 K": [0.41, 0.42, 0.47, null], "600 K": [0.44, 0.45, 0.49, null], "900 K": [0.47, 0.48, 0.51, null]}, "seebeck_mass_in_electron_masses": {"300 K": [0.4, 0.4, 0.42, null], "600 K": [0.41, 0.41, 0.43, null], "900 K": [0.42, 0.42, 0.44, null]}, "highest_power_factor_over_relaxation_time_1e10_W_per_m_K2_s": {"300 K": 2.6, "600 K": 7.0, "900 K": 12}, "doping_at_that_power_factor_per_cm3": {"300 K": 2e+19, "600 K": 6e+19, "900 K": 1e+20}, "seebeck_coefficient_at_that_power_factor_microvolt_per_K": {"300 K": -134, "600 K": -136, "900 K": -140}, "gap_of_these_bands_eV": 1.74}, "ground_state": {"method": "r²SCAN", "program": "dft", "energy_above_hull_meV_per_atom": 0, "magnetic_order": "none"}, "notes_on_the_results": {"notes": ["The bands have a gap of 1.74 eV, against a gap of 1.72 eV without spin–orbit coupling.", "Within 0.3 eV of their bottom, the conduction bands have minima at Γ (one valley).", "A null Seebeck coefficient at one doping is where the Fermi level would lie over 0.5 eV beyond the gap, which wasn't calculated."]}, "run_times": {"this_property": ["r²SCAN+SOC single point with band energies, 2 runs (10 atoms, 4×4×4 k-mesh): 3 s (bands at 56 k-points) and 3 s (bands at 73 k-points) on one H100 GPU.", "r²SCAN+SOC single point with band energies (10 atoms, 4×4×4 k-mesh, bands at 15 k-points): 16 s on 4 vCPUs (Intel Xeon Platinum 8488C).", "BoltzTraP2, band interpolation and Boltzmann transport (10 atoms, 12 bands, 104 irreducible k-points): 7 s on 4 vCPUs (Intel Xeon).", "BoltzTraP2, band interpolation and search for valleys (10 atoms, 12 bands, 104 irreducible k-points): 3 s on 4 vCPUs (Intel Xeon).", "Together these used 1.7 vCPU-minutes and 6 s of an H100."]}}